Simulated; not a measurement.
{"formula": "PrCrTeO6", "space_group": "P-31c", "property": "electronic permittivity and Born charges", "method": {"name": "HSE06 perturbation theory, with the ions held, on the structure from r²SCAN+U (U = 1 eV on Cr), in its magnetic order and averaged over that order's domains", "program": "our DFT code", "known_error": "In our tests of HSE06 on 15 magnetic insulators, beside four in which it gave no value or didn't finish, the electronic permittivity was typically 6% from the measured one, and no crystal's mean error was much over 10%, except in two compounds of Eu, whose values were 20 and 51% too high, but no tested crystal had 4f in the core."}, "notes": ["The indices and the reflectance, at normal incidence, hold well below the gap and above the vibrations, and the polarisability is by Clausius and Mossotti's relation. A single permittivity is a mean over directions, and the single index and the reflectance follow from the mean electronic permittivity. The principal indices are listed lowest first, and the birefringence is their spread.", "Tensors have x along a and y in the plane of a and b, and a Born tensor is that of the atom at its site's listed position, with a row for each direction of the field.", "The structure's stability wasn't tested in HSE06.", "The values leave out spin–orbit coupling.", "The remaining notes are on the crystal's structure and ground state.", "Pr is calculated as trivalent, with its 4f electrons held in the core, so their moment and levels are left out. Its PAW file is pslibrary's, regenerated with an added f projector that was set by agreement with VASP.", "Pr's filled 4f level can really lie above the anions' bands, and narrow the gap greatly.", "In our tests on oxides, the gap in r²SCAN with a U missed measured ones by 0.5 eV on average, and was about as often too wide as too narrow.", "The ground state's values with spin–orbit coupling are our DFT code's without it, plus the changes that VASP finds in r²SCAN+U, since our DFT code can't add it with our PAW files that hold 4f electrons in the core.", "r²SCAN+U can choose the wrong magnetic order, or give one to a crystal that really has none."], "caution": "Some of these results are doubtful; see the notes after them.", "values": {"electronic_permittivity": 3.77, "refractive_index": 1.94, "principal_refractive_indices": [1.859, 1.98, 1.98], "birefringence": 0.121, "reflectance_below_the_gap": 0.102, "electronic_polarisability_Å3_per_formula_unit": 13.6, "electronic_permittivity_tensor": [[3.92, 0, 0], [0, 3.92, 0], [0, 0, 3.46]], "born_charges_e": [{"site": "Pr", "mean": 4.44, "tensor": [[4.08, -0.12, 0], [0.12, 4.08, 0], [0, 0, 5.15]]}, {"site": "Cr", "mean": 2.95, "tensor": [[3.43, 0, 0], [0, 3.43, 0], [0, 0, 2.0]]}, {"site": "Te", "mean": 5.06, "tensor": [[5.58, 0, 0], [0, 5.58, 0], [0, 0, 4.01]]}, {"site": "O", "mean": -2.08, "tensor": [[-2.32, -0.21, 0.41], [-0.18, -2.05, -0.62], [0.36, -0.71, -1.86]]}]}, "structure": {"cell": {"a": 5.167, "c": 10.298}, "sites": [["Pr", "2b", 0, 0, 0], ["Cr", "2c", "1/3", "2/3", 0.25], ["Te", "2d", "2/3", "1/3", 0.25], ["O", "12i", 0.0089, 0.3747, 0.6452]], "relaxed_in": "r²SCAN+U (U = 1 eV on Cr)", "starting_structure": "a calculated one from the Materials Project"}, "ground_state": {"method": "r²SCAN+U", "program": "our DFT code", "energy_above_hull_meV_per_atom": 0, "magnetic_order_without_4f_moments": "antiferromagnetic"}, "notes_on_the_results": {"notes": ["The field's k-mesh was a little too coarse. So HSE06's response is corrected by half of the change that PBEsol+U shows from that mesh to a converged one, since HSE06's electronic permittivity changed by about that share in our tests. Uncorrected, the mean electronic permittivity is 3.72."]}, "run_times": {"this_property": ["Our DFT code, HSE06 single point (36 atoms, 6 k-points, spin-polarised): 2.3 min on 16 vCPUs (AMD EPYC).", "Our DFT code, HSE06 DFPT permittivity and Born charges with their ground state (36 atoms, 6 k-points, spin-polarised): 29 min on 32 vCPUs (Intel Xeon).", "Our DFT code, PBEsol+U single point (36 atoms, 24 k-points, spin-polarised): 43 s on 4 vCPUs (AMD EPYC).", "Our DFT code, PBEsol+U single point (36 atoms, 90 k-points, spin-polarised): 57 s on 16 vCPUs (Intel Xeon).", "Our DFT code, PBEsol+U single point with band energies, 3 runs (36 atoms, 90 k-points, spin-polarised): from 28 s (bands at 20 k-points) to 2.1 min (bands at 75 k-points) on 16 vCPUs, summing to 3.7 min.", "Our DFT code, PBEsol+U DFPT permittivity and Born charges with their ground state (36 atoms, 6 k-points, spin-polarised): 2.1 min on 16 vCPUs (AMD EPYC).", "Our DFT code, PBEsol+U DFPT permittivity and Born charges with their ground state (36 atoms, 45 k-points, 96-point k-mesh for the field's response in a reduced basis, spin-polarised): 14 min on 32 vCPUs (Intel Xeon).", "Together these used 25 vCPU-hours."]}}